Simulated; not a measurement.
{"formula": "YFe2AsN", "space_group": "Cmcm", "property": "plasma frequency and Fermi velocity", "method": {"name": "r²SCAN", "program": "The DFT code and BoltzTraP2 26.3.1", "known_error": "In our tests on 28 metals, its plasma frequencies missed the measured ones by 13% in the median and were mostly too high, most of all in the magnets Fe and FeSn, at 1.7 and 2.6 times the measured."}, "notes": ["BoltzTraP2 interpolated the bands from 882 irreducible k-points. The sums over the Fermi surface are at 300 K, without spin–orbit coupling. The plasma frequency is Drude's, unscreened. All electrons are taken to have one mean free path λ, which isn't calculated. Correlations that make electrons heavier are left out.", "These are the figures of the magnetic order that is given, and can change much with that order.", "The remaining notes are on the crystal's structure and ground state.", "r²SCAN can give a metal moments that are too large, or that the real one lacks, and can choose the wrong order."], "caution": "Some of these results are doubtful; see the notes after them.", "structure": {"cell": {"a": 3.539, "b": 11.036, "c": 7.206}, "sites": [["Y", "4c", 0, 0.4657, 0.25], ["Fe", "8f", 0, 0.168, 0.044], ["As", "4c", 0, 0.7349, 0.25], ["N", "4a", 0, 0, 0]], "relaxed_in": "r²SCAN", "starting_structure": "a calculated one, made by putting other elements into a structure from the Materials Project or the Crystallography Open Database and relaxing it with the learned potential PET-OMat"}, "values": {"plasma_frequency_eV": 1.48, "rms_fermi_velocity_1e5_m_per_s": 2.19, "resistivity_times_mean_free_path_1e-16_ohm_m2": 52.6, "lowest_plasma_frequency_eV": 1.19, "highest_plasma_frequency_eV": 1.9, "resistivity_times_mean_free_path_along_best_axis_1e-16_ohm_m2": 35.4, "resistivity_times_mean_free_path_along_worst_axis_1e-16_ohm_m2": 74.1}, "ground_state": {"method": "r²SCAN", "program": "dft", "energy_above_hull_meV_per_atom": 27, "magnetic_order": "antiferromagnetic"}, "notes_on_the_results": {"notes": ["The plasma frequency is 1.90 eV along a, 1.22 along b and 1.19 along c, with a root mean square of 1.48. On their own k-mesh, these sums have 0.24 states per eV and atom at the Fermi level.", "The resistivity times λ is 35.4 × 10⁻¹⁶ Ω m² along a, 65.4 along b and 74.1 along c, with a harmonic mean of 52.6.", "In this method it has few carriers, whose number rests on a slight overlap of the bands, so these figures are only rough."]}, "run_times": {"this_property": ["r²SCAN single point with band energies, 8 runs (20 atoms, 300 k-points, spin-polarised): from 46 s (bands at 60 k-points) to 99 s (bands at 441 k-points) on 16 vCPUs (AMD EPYC), summing to 11 min.", "BoltzTraP2, band interpolation and Boltzmann transport, 4 runs (20 atoms, 12 bands): from 4 s (60 irreducible k-points) to 9 s (882 irreducible k-points) on 4 vCPUs (AMD EPYC), summing to 22 s.", "Together these used 2.9 vCPU-hours."]}}